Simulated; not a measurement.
{"formula": "K5TlF8", "space_group": "I-4", "property": "refractive index and optical absorption", "method": {"name": "r²SCAN by independent particles, moved to HSE06's gap, without excitons, local fields, phonons or spin–orbit coupling", "program": "dft", "known_error": "In our tests on 54 crystals with direct gaps over 1.2 eV, it missed the refractive index measured below the gap by 3% on average, while Abbe numbers were about a quarter too high, and absorption near the edge was often only half the measured."}, "notes": ["If p, d or f levels of Tl form a band edge, spin–orbit coupling mixes them, which can brighten a weak or forbidden transition, though not one that parity forbids, and can shrink the spread between polarisations.", "The onsets rest on HSE06's gap, which is too narrow in such halides, and leave out excitons, which lower a real edge and so take back part of that error. In our tests on five, that gap lay from 1.5 eV under the measured edge of absorption to 0.3 above it.", "The remaining notes are on the crystal's structure and ground state.", "The gap of a halide in r²SCAN is typically 25 to 35% too narrow, by our tests."], "values": {"refractive_index_at_long_wavelengths": 1.51, "electronic_permittivity": 2.29, "refractive_index_at_589_nm": 1.53, "birefringence_at_long_wavelengths": 0.004, "birefringence_at_589_nm": 0.006, "abbe_number": 52, "onset_of_direct_absorption_at_1_per_μm_eV": 5.19, "onset_above_band_gap_eV": 0.12, "onset_of_direct_absorption_at_10_per_μm_eV": 5.61, "direct_absorption_at_589_nm_per_μm": 0, "efficiency_of_an_ideal_solar_cell_0.5_μm_thick_by_direct_absorption_percent": 0.0}, "structure": {"cell": {"a": 7.588, "c": 7.658}, "sites": [["K", "2a", 0, 0, 0], ["K", "8g", 0.1163, 0.2515, 0.6395], ["Tl", "2c", 0, 0.5, 0.25], ["F", "8g", 0.0652, 0.3383, 0.9882], ["F", "8g", 0.072, 0.2169, 0.3089]], "relaxed_in": "r²SCAN", "starting_structure": "a calculated one from the Alexandria database"}, "ground_state": {"method": "r²SCAN", "program": "dft", "energy_above_hull_meV_per_atom": 30, "magnetic_order": "none"}, "notes_on_the_results": {"notes": ["Every transition is moved up by 1.39 eV, which makes the least direct gap 5.08 eV, as in HSE06. That is also its band gap.", "The transition across r²SCAN's least direct gap, at Γ, is weak: its Kane energy 2|p|²/m is 0.21 eV, as a mean over polarisations (0.31 across c and 0.00 along c). That is summed over the 2 transitions within about 0.03 eV of the lowest. The first transition at that point whose mean Kane energy is 1 eV or more lies 2.22 eV higher.", "Some polarisation reaches 1 per μm at 5.13 eV, and at 5.41 eV all of them do, a spread of 0.28 eV. By axis, it is first reached at 5.13 eV across c and 5.41 eV along c.", "Up to 12 eV, the mean ε₂, smoothed by 0.1 eV, has peaks of 1.3 at 6.0 eV, 0.95 at 6.8 eV and 3.5 at 7.8 eV."]}, "run_times": {"this_property": ["HSE06 single point with band energies (14 atoms, 3×3×3 k-mesh, bands at 4 k-points): 21 s on 16 vCPUs (Intel Xeon).", "r²SCAN single point with independent-particle optics (14 atoms, 72 k-points, 36-point k-mesh for the optics, 103 bands, k·p interpolation between the k-points): 37 s on 4 vCPUs (Intel Xeon).", "r²SCAN single point with independent-particle optics (14 atoms, 72 k-points, 1 k-point for the optics, 26 empty bands): 19 s on 4 vCPUs (Intel Xeon).", "Together these used 9.3 vCPU-minutes."]}}